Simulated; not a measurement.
{"formula": "Sr2GdSbO6", "space_group": "P2_1/c", "property": "Mössbauer parameters", "of": {"nucleus": "155Gd"}, "method": {"name": "r²SCAN", "program": "dft", "known_error": "In our tests its isomer shifts missed 17 measured ones by 0.02 mm/s on average, of a range of 0.7."}, "notes": ["The parameters are for atoms at rest. Velocities are for the γ ray of 86.5 keV. The coupling is eQVzz, for the ground level's tabulated quadrupole moment Q of +1270 mb (Stone, IAEA, INDC(NDS)-0833, 2021).", "The isomer shift is against a source in SmPd₃, from the density at the nucleus by a straight line that is fitted to the measured shifts of 17 sites. Thirteen of those sites are in closely related silicides, and none is in an oxide. In our tests on three metals, Vzz was 0.4 to 1.6 times the measured one.", "Spin–orbit coupling is left out, which can move the gradients at and beside Gd and Sb. In our tests it moved some heavy elements' by next to nothing, and Bi's in Bi₂Se₃ by over half.", "The gradients are those of the magnetic state, whose order, uneven filling of the orbitals or slight distortion can give a site a gradient or an asymmetry that the structure's symmetry forbids.", "The remaining notes are on the crystal's structure and ground state.", "The gap in r²SCAN is typically 20 to 30% too narrow, by our tests.", "r²SCAN can choose the wrong magnetic order, or give one to a crystal that really has none."], "caution": "The crystal's structure or ground state is in some doubt; see the notes after the results.", "structure": {"cell": {"a": 5.841, "b": 5.915, "c": 10.124, "beta": 124.95}, "sites": [["Sr", "4e", 0.2594, 0.0367, 0.7504], ["Gd", "2a", 0, 0, 0], ["Sb", "2d", 0.5, 0, 0.5], ["O", "4e", 0.1863, 0.0241, 0.2674], ["O", "4e", 0.27, 0.6962, 0.0414], ["O", "4e", 0.3525, 0.2275, 0.0449]], "relaxed_in": "r²SCAN", "starting_structure": "a calculated one from the Open Quantum Materials Database"}, "values": {"sites": {"Gd": {"isomer_shift_mm_per_s": 0.46, "quadrupole_coupling_mm_per_s": 1.18, "Vzz_1e21_V_per_m2": 2.68, "asymmetry": 0.11, "Vzz_axis": "at 58° to its shortest bond (to O)"}}}, "ground_state": {"method": "r²SCAN", "program": "dft", "energy_above_hull_meV_per_atom": 0, "magnetic_order": "antiferromagnetic", "kind_of_order_is_decided_in_this_method": false}, "notes_on_the_results": {"notes": ["No hyperfine field is given, since in our tests at Eu and Gd its contact part was 3 to 8 times the whole measured field.", "The remaining notes are on the crystal's structure and ground state.", "Learned potentials relaxed some other structures of this formula and put them higher, and DFT didn't calculate them, so one may still be lower.", "The magnetic order is undecided, since the lowest states are too close to rank with confidence.", "The gap depends on the order: in r²SCAN and on the same k-points, another state, with a net moment of 7.0 μB per formula unit, has a gap that is 0.17 eV narrower."]}, "run_times": {"this_property": ["r²SCAN single point with electric field gradients (20 atoms, 150 k-points, spin-polarised): 43 s on 16 vCPUs (AMD EPYC)."]}}